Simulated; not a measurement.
{"series": "on several surfaces: H₂ dissociates at a bond to H", "what_changes": "the surface", "about": "These values are gathered from the members' own records, and the series may have further members that aren't given here. A pair of members is compared in the methods that have both. The methods disagree on it if two put it in opposite orders, each by more than any stated margin, and it's otherwise too close to tell if one is within that margin. Signs are counted likewise. A percentage is null where the mean size is within the margin. Agreement between methods doesn't show that they're right.", "quantities": [{"quantity": "the barrier from the lowest earlier minimum on the surface to the saddle, in eV", "methods_and_checks": [{"for": ["a free monolayer of MoS₂, with one top S in 16 missing", "bare Si(100), with buckled dimers (p(2×2))", "bare amorphous InGaZnO₄", "bare anatase TiO₂(101)", "bare monoclinic HfO₂(-111)", "bare monoclinic ZrO₂(-111)", "bare wurtzite ZnO(10-10)", "bare β-Si₃N₄(0001)"], "about": "Plane-wave PAW DFT on slabs in VASP 6.6.1, with no zero-point terms. A learned potential proposed the structures, r²SCAN+rVV10 converged them, and any other method is a single point on those. This sort of step missed our check against measurements. Against 2 measured activation energies of water's and methanol's sticking on Si(001), with zero-point terms added, r²SCAN+rVV10 was off by 0.45 eV on average (123% of their mean size), and too low in each. On the same structures the error was 0.27 eV (74%) in HSE06-D3(BJ), 0.33 eV (92%) in rev-vdW-DF2, 0.15 eV (40%) in RPBE. An apparent activation energy of sticking is only a rough measure of the saddle's energy from the gas. No precursor was checked. These checks, and any counts of repeated searches, are from calculations in our DFT code, another code. On our DFT code's structures for 81 cases, VASP's barriers and energies differed from that code's by a mean 0.016 eV in r²SCAN+rVV10 (1.4% of their mean size), by 0.009 eV or less in HSE06-D3(BJ) and RPBE (under 1%), and by 0.031 eV in rev-vdW-DF2 (3%). In the 38 quickest of 64 cases that were repeated whole, r²SCAN+rVV10's values differed by a median 0.013 eV (1%). But three of those searches ended with another path or site, and had values up to fourfold, or 1.5 eV, apart. RPBE has no dispersion term, so can put a state that dispersion binds, as it does a large adsorbed molecule, far too high. The methods' agreement is therefore also counted without it."}, {"for": ["bare α-quartz SiO₂(0001), closed by siloxane bridges"], "about": "Plane-wave PAW DFT on slabs in VASP 6.6.1, with no zero-point terms. A learned potential proposed the structures, r²SCAN+rVV10 converged them, and any other method is a single point on those. This sort of step missed our check against measurements. Against 2 measured activation energies of water's and methanol's sticking on Si(001), with zero-point terms added, r²SCAN+rVV10 was off by 0.45 eV on average (123% of their mean size), and too low in each. On the same structures the error was 0.27 eV (74%) in HSE06-D3(BJ), 0.33 eV (92%) in rev-vdW-DF2, 0.15 eV (40%) in RPBE. An apparent activation energy of sticking is only a rough measure of the saddle's energy from the gas. No precursor was checked. These checks, and any counts of repeated searches, are from calculations in our DFT code, another code. On our DFT code's structures for 81 cases, VASP's barriers and energies differed from that code's by a mean 0.016 eV in r²SCAN+rVV10 (1.4% of their mean size), by 0.009 eV or less in HSE06-D3(BJ) and RPBE (under 1%), and by 0.031 eV in rev-vdW-DF2 (3%). In the 38 quickest of 64 cases that were repeated whole, r²SCAN+rVV10's values differed by a median 0.013 eV (1%). But three of those searches ended with another path or site, and had values up to fourfold, or 1.5 eV, apart. RPBE has no dispersion term, so can put a state that dispersion binds, as it does a large adsorbed molecule, far too high. The methods' agreement is therefore also counted without it. A value “on a cluster” is a hybrid's on the slab, corrected to the named method on a cluster that is cut from it, and so isn't independent of that hybrid's."}], "members": [{"member": "a free monolayer of MoS₂, with one top S in 16 missing", "note": "No path was found."}, {"member": "bare Si(100), with buckled dimers (p(2×2))", "r²SCAN+rVV10": 0.31, "HSE06-D3(BJ)": 0.36, "RPBE": 0.44}, {"member": "bare amorphous InGaZnO₄", "note": "Its own record lists a doubt. It lies at whichever site of one amorphous patch its own search chose, so a difference from another member can be that of their sites.", "r²SCAN+rVV10": 0.18, "HSE06-D3(BJ)": 0.21, "rev-vdW-DF2": 0.19, "RPBE": 0.23}, {"member": "bare anatase TiO₂(101)", "note": "Its own record lists a doubt. ", "r²SCAN+rVV10": 1.23, "HSE06-D3(BJ)": 1.17, "rev-vdW-DF2": 1.26, "RPBE": 1.35}, {"member": "bare monoclinic HfO₂(-111)", "r²SCAN+rVV10": 0.7, "rev-vdW-DF2": 0.71, "RPBE": 0.87}, {"member": "bare monoclinic ZrO₂(-111)", "r²SCAN+rVV10": 0.74, "HSE06-D3(BJ)": 0.76, "rev-vdW-DF2": 0.76, "RPBE": 0.94}, {"member": "bare wurtzite ZnO(10-10)", "note": "Its own record lists a doubt. ", "r²SCAN+rVV10": 0.17, "HSE06-D3(BJ)": 0.18, "rev-vdW-DF2": 0.16, "RPBE": 0.19}, {"member": "bare α-quartz SiO₂(0001), closed by siloxane bridges", "note": "Its value was withheld."}, {"member": "bare β-Si₃N₄(0001)", "note": "A path with no barrier was found."}]}, {"quantity": "the largest rise on the whole way from the reactants to the products, any desorption included, in eV", "methods_and_checks": [{"for": ["a free monolayer of MoS₂, with one top S in 16 missing", "bare Si(100), with buckled dimers (p(2×2))", "bare amorphous InGaZnO₄", "bare anatase TiO₂(101)", "bare monoclinic HfO₂(-111)", "bare monoclinic ZrO₂(-111)", "bare wurtzite ZnO(10-10)", "bare β-Si₃N₄(0001)"], "about": "Plane-wave PAW DFT on slabs in VASP 6.6.1, with no zero-point terms. A learned potential proposed the structures, r²SCAN+rVV10 converged them, and any other method is a single point on those. This sort of step missed our check against measurements. Against 2 measured activation energies of water's and methanol's sticking on Si(001), with zero-point terms added, r²SCAN+rVV10 was off by 0.45 eV on average (123% of their mean size), and too low in each. On the same structures the error was 0.27 eV (74%) in HSE06-D3(BJ), 0.33 eV (92%) in rev-vdW-DF2, 0.15 eV (40%) in RPBE. An apparent activation energy of sticking is only a rough measure of the saddle's energy from the gas. No precursor was checked. These checks, and any counts of repeated searches, are from calculations in our DFT code, another code. On our DFT code's structures for 81 cases, VASP's barriers and energies differed from that code's by a mean 0.016 eV in r²SCAN+rVV10 (1.4% of their mean size), by 0.009 eV or less in HSE06-D3(BJ) and RPBE (under 1%), and by 0.031 eV in rev-vdW-DF2 (3%). In the 38 quickest of 64 cases that were repeated whole, r²SCAN+rVV10's values differed by a median 0.013 eV (1%). But three of those searches ended with another path or site, and had values up to fourfold, or 1.5 eV, apart. RPBE has no dispersion term, so can put a state that dispersion binds, as it does a large adsorbed molecule, far too high. The methods' agreement is therefore also counted without it."}, {"for": ["bare α-quartz SiO₂(0001), closed by siloxane bridges"], "about": "Plane-wave PAW DFT on slabs in VASP 6.6.1, with no zero-point terms. A learned potential proposed the structures, r²SCAN+rVV10 converged them, and any other method is a single point on those. This sort of step missed our check against measurements. Against 2 measured activation energies of water's and methanol's sticking on Si(001), with zero-point terms added, r²SCAN+rVV10 was off by 0.45 eV on average (123% of their mean size), and too low in each. On the same structures the error was 0.27 eV (74%) in HSE06-D3(BJ), 0.33 eV (92%) in rev-vdW-DF2, 0.15 eV (40%) in RPBE. An apparent activation energy of sticking is only a rough measure of the saddle's energy from the gas. No precursor was checked. These checks, and any counts of repeated searches, are from calculations in our DFT code, another code. On our DFT code's structures for 81 cases, VASP's barriers and energies differed from that code's by a mean 0.016 eV in r²SCAN+rVV10 (1.4% of their mean size), by 0.009 eV or less in HSE06-D3(BJ) and RPBE (under 1%), and by 0.031 eV in rev-vdW-DF2 (3%). In the 38 quickest of 64 cases that were repeated whole, r²SCAN+rVV10's values differed by a median 0.013 eV (1%). But three of those searches ended with another path or site, and had values up to fourfold, or 1.5 eV, apart. RPBE has no dispersion term, so can put a state that dispersion binds, as it does a large adsorbed molecule, far too high. The methods' agreement is therefore also counted without it. A value “on a cluster” is a hybrid's on the slab, corrected to the named method on a cluster that is cut from it, and so isn't independent of that hybrid's."}], "members": [{"member": "a free monolayer of MoS₂, with one top S in 16 missing", "note": "No path was found."}, {"member": "bare Si(100), with buckled dimers (p(2×2))", "r²SCAN+rVV10": 0.31, "HSE06-D3(BJ)": 0.36, "RPBE": 0.44}, {"member": "bare amorphous InGaZnO₄", "note": "Its own record lists a doubt. It lies at whichever site of one amorphous patch its own search chose, so a difference from another member can be that of their sites.", "r²SCAN+rVV10": 0.18, "HSE06-D3(BJ)": 0.21, "rev-vdW-DF2": 0.19, "RPBE": 0.23}, {"member": "bare anatase TiO₂(101)", "note": "Its own record lists a doubt. ", "r²SCAN+rVV10": 1.23, "HSE06-D3(BJ)": 1.17, "rev-vdW-DF2": 1.26, "RPBE": 1.4}, {"member": "bare monoclinic HfO₂(-111)", "r²SCAN+rVV10": 0.7, "rev-vdW-DF2": 0.71, "RPBE": 0.91}, {"member": "bare monoclinic ZrO₂(-111)", "r²SCAN+rVV10": 0.74, "HSE06-D3(BJ)": 0.76, "rev-vdW-DF2": 0.76, "RPBE": 0.97}, {"member": "bare wurtzite ZnO(10-10)", "note": "Its own record lists a doubt. ", "r²SCAN+rVV10": 0.17, "HSE06-D3(BJ)": 0.18, "rev-vdW-DF2": 0.16, "RPBE": 0.22}, {"member": "bare α-quartz SiO₂(0001), closed by siloxane bridges", "note": "Its value was withheld."}, {"member": "bare β-Si₃N₄(0001)", "note": "A path with no barrier was found. The rise from the adsorbed complex is unknown."}]}, {"quantity": "the saddle's energy from the gas, in eV", "methods_and_checks": [{"for": ["a free monolayer of MoS₂, with one top S in 16 missing", "bare Si(100), with buckled dimers (p(2×2))", "bare amorphous InGaZnO₄", "bare anatase TiO₂(101)", "bare monoclinic HfO₂(-111)", "bare monoclinic ZrO₂(-111)", "bare wurtzite ZnO(10-10)", "bare β-Si₃N₄(0001)"], "about": "Plane-wave PAW DFT on slabs in VASP 6.6.1, with no zero-point terms. A learned potential proposed the structures, r²SCAN+rVV10 converged them, and any other method is a single point on those. This sort of step missed our check against measurements. Against 2 measured activation energies of water's and methanol's sticking on Si(001), with zero-point terms added, r²SCAN+rVV10 was off by 0.45 eV on average (123% of their mean size), and too low in each. On the same structures the error was 0.27 eV (74%) in HSE06-D3(BJ), 0.33 eV (92%) in rev-vdW-DF2, 0.15 eV (40%) in RPBE. An apparent activation energy of sticking is only a rough measure of the saddle's energy from the gas. No precursor was checked. These checks, and any counts of repeated searches, are from calculations in our DFT code, another code. On our DFT code's structures for 81 cases, VASP's barriers and energies differed from that code's by a mean 0.016 eV in r²SCAN+rVV10 (1.4% of their mean size), by 0.009 eV or less in HSE06-D3(BJ) and RPBE (under 1%), and by 0.031 eV in rev-vdW-DF2 (3%). In the 38 quickest of 64 cases that were repeated whole, r²SCAN+rVV10's values differed by a median 0.013 eV (1%). But three of those searches ended with another path or site, and had values up to fourfold, or 1.5 eV, apart. RPBE has no dispersion term, so can put a state that dispersion binds, as it does a large adsorbed molecule, far too high. The methods' agreement is therefore also counted without it."}, {"for": ["bare α-quartz SiO₂(0001), closed by siloxane bridges"], "about": "Plane-wave PAW DFT on slabs in VASP 6.6.1, with no zero-point terms. A learned potential proposed the structures, r²SCAN+rVV10 converged them, and any other method is a single point on those. This sort of step missed our check against measurements. Against 2 measured activation energies of water's and methanol's sticking on Si(001), with zero-point terms added, r²SCAN+rVV10 was off by 0.45 eV on average (123% of their mean size), and too low in each. On the same structures the error was 0.27 eV (74%) in HSE06-D3(BJ), 0.33 eV (92%) in rev-vdW-DF2, 0.15 eV (40%) in RPBE. An apparent activation energy of sticking is only a rough measure of the saddle's energy from the gas. No precursor was checked. These checks, and any counts of repeated searches, are from calculations in our DFT code, another code. On our DFT code's structures for 81 cases, VASP's barriers and energies differed from that code's by a mean 0.016 eV in r²SCAN+rVV10 (1.4% of their mean size), by 0.009 eV or less in HSE06-D3(BJ) and RPBE (under 1%), and by 0.031 eV in rev-vdW-DF2 (3%). In the 38 quickest of 64 cases that were repeated whole, r²SCAN+rVV10's values differed by a median 0.013 eV (1%). But three of those searches ended with another path or site, and had values up to fourfold, or 1.5 eV, apart. RPBE has no dispersion term, so can put a state that dispersion binds, as it does a large adsorbed molecule, far too high. The methods' agreement is therefore also counted without it. A value “on a cluster” is a hybrid's on the slab, corrected to the named method on a cluster that is cut from it, and so isn't independent of that hybrid's."}], "members": [{"member": "a free monolayer of MoS₂, with one top S in 16 missing", "note": "No path was found."}, {"member": "bare Si(100), with buckled dimers (p(2×2))", "r²SCAN+rVV10": 0.24, "HSE06-D3(BJ)": 0.26, "rev-vdW-DF2": 0.27, "RPBE": 0.46}, {"member": "bare amorphous InGaZnO₄", "note": "Its own record lists a doubt. It lies at whichever site of one amorphous patch its own search chose, so a difference from another member can be that of their sites.", "r²SCAN+rVV10": -0.06, "HSE06-D3(BJ)": -0.01, "rev-vdW-DF2": 0.03, "RPBE": 0.24}, {"member": "bare anatase TiO₂(101)", "note": "Its own record lists a doubt. ", "r²SCAN+rVV10": 1.07, "HSE06-D3(BJ)": 1.0, "rev-vdW-DF2": 1.14, "RPBE": 1.4}, {"member": "bare monoclinic HfO₂(-111)", "r²SCAN+rVV10": 0.49, "HSE06-D3(BJ)": 0.51, "rev-vdW-DF2": 0.55, "RPBE": 0.91}, {"member": "bare monoclinic ZrO₂(-111)", "r²SCAN+rVV10": 0.55, "HSE06-D3(BJ)": 0.56, "rev-vdW-DF2": 0.6, "RPBE": 0.97}, {"member": "bare wurtzite ZnO(10-10)", "note": "Its own record lists a doubt. ", "r²SCAN+rVV10": -0.05, "HSE06-D3(BJ)": -0.03, "rev-vdW-DF2": 0.02, "RPBE": 0.22}, {"member": "bare α-quartz SiO₂(0001), closed by siloxane bridges", "note": "Its value was withheld."}, {"member": "bare β-Si₃N₄(0001)", "note": "A path with no barrier was found."}], "agreement": {"margin": 0.03, "all methods but RPBE": {"on_each_member's_sign": {"agree": 4, "disagree": 0, "too_close_to_tell": 2}, "on_each_pair's_order": {"agree": 14, "disagree": 0, "too_close_to_tell": 1}}, "all methods": {"on_each_member's_sign": {"agree": 4, "disagree": 2}, "on_each_pair's_order": {"agree": 14, "disagree": 0, "too_close_to_tell": 1}}, "HSE06-D3(BJ) against r²SCAN+rVV10": {"on_each_member's_sign": {"agree": 4, "disagree": 0, "too_close_to_tell": 2}, "on_each_pair's_order": {"agree": 14, "disagree": 0, "too_close_to_tell": 1}, "mean_difference": 0.00833, "mean_absolute_difference_as_percent_of_the_mean_size": 7.7, "mean_absolute_difference_in_changes_between_members_as_percent_of_their_mean_size": 8.2}, "rev-vdW-DF2 against r²SCAN+rVV10": {"on_each_member's_sign": {"agree": 4, "disagree": 0, "too_close_to_tell": 2}, "on_each_pair's_order": {"agree": 14, "disagree": 0, "too_close_to_tell": 1}, "mean_difference": 0.0617, "mean_absolute_difference_as_percent_of_the_mean_size": 15.0, "mean_absolute_difference_in_changes_between_members_as_percent_of_their_mean_size": 4.8}, "RPBE against r²SCAN+rVV10": {"on_each_member's_sign": {"agree": 4, "disagree": 2}, "on_each_pair's_order": {"agree": 14, "disagree": 0, "too_close_to_tell": 1}, "mean_difference": 0.327, "mean_absolute_difference_as_percent_of_the_mean_size": 79.7, "mean_absolute_difference_in_changes_between_members_as_percent_of_their_mean_size": 19.2}}}, {"quantity": "the reaction energy, in eV"}, {"quantity": "the adsorption energy, in eV", "methods_and_checks": [{"for": ["bare Si(100), with buckled dimers (p(2×2))", "bare amorphous InGaZnO₄", "bare anatase TiO₂(101)", "bare monoclinic HfO₂(-111)", "bare monoclinic ZrO₂(-111)", "bare wurtzite ZnO(10-10)", "bare β-Si₃N₄(0001)"], "about": "Plane-wave PAW DFT on slabs in VASP 6.6.1, with no zero-point terms. A learned potential proposed the structures, r²SCAN+rVV10 converged them, and any other method is a single point on those. This sort of step missed our check against measurements. Against 2 measured activation energies of water's and methanol's sticking on Si(001), with zero-point terms added, r²SCAN+rVV10 was off by 0.45 eV on average (123% of their mean size), and too low in each. On the same structures the error was 0.27 eV (74%) in HSE06-D3(BJ), 0.33 eV (92%) in rev-vdW-DF2, 0.15 eV (40%) in RPBE. An apparent activation energy of sticking is only a rough measure of the saddle's energy from the gas. No precursor was checked. These checks, and any counts of repeated searches, are from calculations in our DFT code, another code. On our DFT code's structures for 81 cases, VASP's barriers and energies differed from that code's by a mean 0.016 eV in r²SCAN+rVV10 (1.4% of their mean size), by 0.009 eV or less in HSE06-D3(BJ) and RPBE (under 1%), and by 0.031 eV in rev-vdW-DF2 (3%). In the 38 quickest of 64 cases that were repeated whole, r²SCAN+rVV10's values differed by a median 0.013 eV (1%). But three of those searches ended with another path or site, and had values up to fourfold, or 1.5 eV, apart. RPBE has no dispersion term, so can put a state that dispersion binds, as it does a large adsorbed molecule, far too high. The methods' agreement is therefore also counted without it."}, {"for": ["bare α-quartz SiO₂(0001), closed by siloxane bridges"], "about": "Plane-wave PAW DFT on slabs in VASP 6.6.1, with no zero-point terms. A learned potential proposed the structures, r²SCAN+rVV10 converged them, and any other method is a single point on those. This sort of step missed our check against measurements. Against 2 measured activation energies of water's and methanol's sticking on Si(001), with zero-point terms added, r²SCAN+rVV10 was off by 0.45 eV on average (123% of their mean size), and too low in each. On the same structures the error was 0.27 eV (74%) in HSE06-D3(BJ), 0.33 eV (92%) in rev-vdW-DF2, 0.15 eV (40%) in RPBE. An apparent activation energy of sticking is only a rough measure of the saddle's energy from the gas. No precursor was checked. These checks, and any counts of repeated searches, are from calculations in our DFT code, another code. On our DFT code's structures for 81 cases, VASP's barriers and energies differed from that code's by a mean 0.016 eV in r²SCAN+rVV10 (1.4% of their mean size), by 0.009 eV or less in HSE06-D3(BJ) and RPBE (under 1%), and by 0.031 eV in rev-vdW-DF2 (3%). In the 38 quickest of 64 cases that were repeated whole, r²SCAN+rVV10's values differed by a median 0.013 eV (1%). But three of those searches ended with another path or site, and had values up to fourfold, or 1.5 eV, apart. RPBE has no dispersion term, so can put a state that dispersion binds, as it does a large adsorbed molecule, far too high. The methods' agreement is therefore also counted without it. A value “on a cluster” is a hybrid's on the slab, corrected to the named method on a cluster that is cut from it, and so isn't independent of that hybrid's."}], "members": [{"member": "bare Si(100), with buckled dimers (p(2×2))", "r²SCAN+rVV10": -0.06, "HSE06-D3(BJ)": -0.1, "rev-vdW-DF2": -0.08, "RPBE": 0.02}, {"member": "bare amorphous InGaZnO₄", "note": "Its own record lists a doubt. It lies at whichever site of one amorphous patch its own search chose, so a difference from another member can be that of their sites.", "r²SCAN+rVV10": -0.24, "HSE06-D3(BJ)": -0.22, "rev-vdW-DF2": -0.16, "RPBE": 0.01}, {"member": "bare anatase TiO₂(101)", "note": "Its own record lists a doubt. ", "r²SCAN+rVV10": -0.16, "HSE06-D3(BJ)": -0.17, "rev-vdW-DF2": -0.12, "RPBE": 0.05}, {"member": "bare monoclinic HfO₂(-111)", "r²SCAN+rVV10": -0.22, "HSE06-D3(BJ)": -0.21, "rev-vdW-DF2": -0.16, "RPBE": 0.04}, {"member": "bare monoclinic ZrO₂(-111)", "r²SCAN+rVV10": -0.19, "HSE06-D3(BJ)": -0.2, "rev-vdW-DF2": -0.15, "RPBE": 0.03}, {"member": "bare wurtzite ZnO(10-10)", "note": "Its own record lists a doubt. ", "r²SCAN+rVV10": -0.22, "HSE06-D3(BJ)": -0.2, "rev-vdW-DF2": -0.15, "RPBE": 0.03}, {"member": "bare α-quartz SiO₂(0001), closed by siloxane bridges", "note": "Its own record lists a doubt.", "r²SCAN+rVV10": -0.04, "CCSD(T) on a cluster": -0.05, "HSE06-D3(BJ)": -0.06, "rev-vdW-DF2": -0.05, "RPBE": 0.01, "ωB97M-V on a cluster": -0.05}, {"member": "bare β-Si₃N₄(0001)", "HSE06-D3(BJ)": -0.39, "rev-vdW-DF2": -0.26, "RPBE": -0.03}]}]}